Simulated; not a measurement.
{"formula": "Pr2Ni12P7", "space_group": "P-6", "property": "relaxed structure and formation energy", "method": {"name": "r²SCAN", "program": "our DFT code", "known_error": "On compounds of trivalent lanthanides with 4f in the core in our tests, it missed measured volumes by 1.5% and five formation enthalpies by 0.1 eV per atom on average. Its competing phases and elements may have used any of our builds. Put on one zero, their energies agreed within 0.13 meV per atom in nine of ten, but about one magnetic run in fifty ended in another state."}, "notes": ["A learned potential took the relaxation's first steps, and DFT finished it. No distortion of lower symmetry was looked for, except any that an order of spins or orbitals brings, so the crystal may be unstable against one.", "The hull is built from a list of measured and predicted phases of these elements, in the same method. Most of those were relaxed by a learned potential and then loosely by DFT, which in a few left the potential's cell as it was.", "The states at the Fermi level are averaged over about 0.1 eV.", "A label such as Pr1 counts that element's sites, in the structure's order.", "The formation energy is relative to double hcp Pr, ferromagnetic fcc Ni and black P (measured enthalpies usually start from red P or else from white P, which lies higher).", "Our list of phases has no other structure of this formula, so none was compared.", "Pr is calculated as trivalent, with its 4f electrons held in the core, so their moment and levels are left out. Its PAW file is pslibrary's, regenerated with an added f projector that was set by agreement with VASP.", "Holding 4f in the core leaves false steps in formation energy from one lanthanide to the next. The energy above the hull mostly cancels these steps. A frozen 4f shell overstates the lanthanides' contraction."], "values": {"formation_energy_eV_per_atom": -0.76, "energy_above_hull_meV_per_atom": 37, "band_gap_eV": 0.0, "states_at_fermi_level_per_eV_per_atom": 0.44, "unenhanced_sommerfeld_coefficient_mJ_per_K2_per_mol_of_atoms": 1.03, "density_g_per_cm3": 7.51, "volume_Å3_per_atom": 12.67, "magnetic_order_without_4f_moments": "none", "dimensions_of_bonding": 3, "is_polar": false, "nearest_neighbours_Å": {"Ni–P": 2.13, "Pr–P": 2.93}, "neighbours": {"Pr1": "6 P at 2.97 Å, 12 Ni (6 at 3.05, 3 at 3.11 and 3 at 3.21 Å) and 2 Pr at 3.75 Å [PrP₆ trigonal prism; 3 more P at 3.68 Å]", "Pr2": "6 P at 2.93 Å, 9 Ni (6 at 2.99 and 3 at 3.12 Å) and 2 Pr at 3.75 Å [PrP₆ trigonal prism; 3 more P at 3.67 Å]", "Ni1 and Ni3": "4 P at 2.27 to 2.40 Å, 5 Ni at 2.45 to 2.87 Å and 3 Pr at 2.99 to 3.21 Å [NiP₄ tetrahedron, angles 107 to 117°]", "Ni2": "4 P (1 at 2.13, 1 at 2.19 and 2 at 2.34 Å), 7 Ni at 2.45 to 2.70 Å and 1 Pr at 3.11 Å [NiP₄ tetrahedron, uneven bonds, angles 99 to 113°]", "Ni4": "5 P (1 at 2.25, 2 at 2.48 and 2 at 2.62 Å) and 9 Ni at 2.62 to 2.87 Å", "P1": "9 Ni (3 at 2.13 and 6 at 2.48 Å)", "P2": "7 Ni (5 at 2.19 to 2.30 and 2 at 2.62 Å) and 2 Pr at 2.93 Å", "P3": "7 Ni at 2.25 to 2.40 Å and 2 Pr at 2.97 Å"}, "lowest_mixture_of_other_formulas": [{"formula": "PrNi5P3", "space_group": "Cmcm", "share_of_atoms": 0.857, "formation_energy_eV_per_atom": -0.843, "structure_is_by_analogy": true}, {"formula": "Ni2P", "space_group": "Fm-3m", "share_of_atoms": 0.143, "formation_energy_eV_per_atom": -0.524, "structure_is_from": "Alexandria"}], "energy_above_that_mixture_meV_per_atom": 37}, "structure": {"cell": {"a": 9.053, "c": 3.747}, "sites": [["Pr", "1a", 0, 0, 0], ["Pr", "1d", "1/3", "2/3", 0.5], ["Ni", "3j", 0.0963, 0.3931, 0], ["Ni", "3j", 0.3958, 0.2103, 0], ["Ni", "3k", 0.0447, 0.759, 0.5], ["Ni", "3k", 0.552, 0.1268, 0.5], ["P", "1e", "2/3", "1/3", 0], ["P", "3j", 0.0693, 0.6323, 0], ["P", "3k", 0.2705, 0.0368, 0.5]], "relaxed_in": "r²SCAN", "before_relaxation": {"source": "a calculated one from the Materials Project", "space_group": "P-6", "cell": {"a": 9.112, "c": 3.762}, "sites": [["Pr", "1a", 0, 0, 0], ["Pr", "1d", "1/3", "2/3", 0.5], ["Ni", "3j", 0.0989, 0.3917, 0], ["Ni", "3j", 0.3958, 0.2083, 0], ["Ni", "3k", 0.0448, 0.7597, 0.5], ["Ni", "3k", 0.5493, 0.1221, 0.5], ["P", "1e", "2/3", "1/3", 0], ["P", "3j", 0.0687, 0.6284, 0], ["P", "3k", 0.2668, 0.0357, 0.5]]}}, "measured": ["Measurements find no magnetic order, down to 2 K, by SQUID magnetometry (Zeppenfeld and Jeitschko, Journal of Physics and Chemistry of Solids, 1993). The calculation holds the 4f electrons of Pr in the core, and so leaves out their moments."], "notes_on_the_results": {"notes": ["Through its 6 P, each Pr shares faces with 2 Pr, edges with 12 Ni, and corners with 18 Ni. Through their 4 P, Ni1 and Ni3 each share edges with 3 Pr and 5 Ni, and corners with 2 Pr and 14 Ni (Ni–P–Ni 107 to 149°). Through its 4 P, Ni2 shares edges with 1 Pr and 7 Ni, and corners with 4 Pr and 12 Ni (Ni–P–Ni 106 to 149°). Through its 5 P, Ni4 shares edges with 1 Pr and 11 Ni, and corners with 4 Pr and 12 Ni (Ni–P–Ni 107 to 142°).", "The Ni₂P in the mixture lies 33 meV per atom below a measured form, which is in space group P-62m (COD 1537576).", "The relaxed crystal is itself among the listed phases, one from the Materials Project, and the Materials Project or the COD lists a sample in its space group.", "No lower state came from starting with parallel spins."]}, "run_times": {"relaxation_and_ground_state": ["The learned potential PET-OMat, first guess at the structure, which DFT may not use (21 atoms): 9 s on 4 vCPUs (AMD EPYC).", "Our DFT code, r²SCAN single point, 2 runs (21 atoms): 22 s (160 k-points, light settings) and 56 s (54 k-points, spin-polarised) on 4 vCPUs (AMD EPYC).", "Our DFT code, r²SCAN single point, 3 runs (21 atoms): from 18 s (160 k-points, spin-polarised, light settings) to 24 s (468 k-points) on 16 vCPUs (AMD EPYC), summing to 61 s.", "Our DFT code, r²SCAN relaxation (21 atoms, 160 k-points, 5 steps): 20 s on 16 vCPUs (AMD EPYC).", "Our DFT code, r²SCAN single point with band energies (21 atoms, 275 k-points, bands at 132 k-points): 37 s on 16 vCPUs (AMD EPYC).", "Together these used 37 vCPU-minutes."]}}